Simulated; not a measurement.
{"formula": "CuN3", "space_group": "I4_1/amd", "property": "relaxed structure and ground state", "method": {"name": "LDA", "program": "dft", "in_general": "The crystal is relaxed with density functional theory in a plane-wave PAW code, using LDA, the local density approximation, with spin. DFT starts from a learned potential's guess (PET-MAD or PET-OMat) where that lies near the starting structure, and from the starting structure too where the guess goes far. A few collinear magnetic orders are tried wherever a moment survives, and the relaxation keeps the starting symmetry unless such an order lowers it. All this is at 0 K, for perfectly ordered crystals, without zero-point energy, spin–orbit coupling, a Hubbard U or long-range dispersion forces.", "caveats": ["Its PAW files were made for PBE, and in tests two programs' LDA formation energies typically differed by 0.01 eV per atom, and by 0.02 in oxides."]}, "values": {"volume_Å3_per_atom": 10.52, "density_g_per_cm3": 4.16, "formation_energy_eV_per_atom": 0.345, "band_gap_eV": 0.71, "least_direct_gap_eV": 0.71, "magnetic_order": "none"}, "structure": {"origin_choice": 2, "cell": {"a": 7.644, "c": 5.763}, "sites": [["Cu", "8c", 0, 0, 0], ["N", "8d", 0, 0, 0.5], ["N", "16h", 0, 0.067, 0.6842]], "relaxed_in": "LDA", "starting_structure": "a measured one from the Crystallography Open Database", "before_relaxation": {"space_group": "I4_1/a", "origin_choice": 2, "cell": {"a": 8.653, "c": 5.594}, "sites": [["Cu", "8c", 0, 0, 0], ["N", "8d", 0, 0, 0.5], ["N", "16f", 0.077, 0.077, 0.375]]}}, "measured": ["The calculation began from the structure of COD 2310148 (Wilsdorf, Acta Crystallographica, 1948, doi:10.1107/S0365110X48000314)."], "notes_on_the_results": {"notes": ["Relaxed CuN₃: space group I4_1/amd, 16 atoms in the primitive cell, 10.52 Å³ per atom, 4.16 g/cm³", "The crystal began in space group I4_1/a with 16 atoms in the primitive cell, and ended within 0.03 Å of this higher symmetry.", "Neighbours: Cu has 6 N (2 at 1.89 and 4 at 2.40 Å, the nearest two 180° apart) [2 more N at 2.88 Å]. N1 has 2 N at 1.18 Å (180° apart). N2 has 1 N at 1.18 Å and 3 Cu (1 at 1.89 and 2 at 2.40 Å). The shortest Cu–Cu distance is 3.06 Å.", "DFT ends in this structure both from the starting structure and from a learned potential's guess.", "Formation energy: 0.345 eV per atom, from fcc Cu (space group Fm-3m) and N₂ molecules.", "Magnetism: no moments survive from a start with parallel spins.", "Band gap (LDA): 0.71 eV, direct, at Γ."]}, "run_times": {"this_calculation": ["The learned potential PET-MAD, first guess at the structure, which DFT may not use (16 atoms): 13 s on 4 vCPUs (Intel Xeon).", "LDA single point, 4 runs (16 atoms): from 5 s (45 k-points, spin-polarised) to 5 s (256 k-points) on 4 vCPUs (AMD EPYC), summing to 20 s.", "LDA relaxation, 4 runs (16 atoms): from 4 s (4×4×4 k-mesh, 2 steps) to 47 s (45 k-points, 20 steps) on 4 vCPUs (AMD EPYC), summing to 95 s.", "LDA relaxation (16 atoms, 256 k-points, 2 steps): 8 s on 16 vCPUs (Intel Xeon).", "LDA single point with band energies (16 atoms, 160 k-points, bands at 119 k-points): 6 s on 16 vCPUs (AMD EPYC).", "LDA single point with band energies (16 atoms, 160 k-points, bands at 3 k-points): 8 s on 4 vCPUs (Intel Xeon).", "Together these used 13 vCPU-minutes."]}}